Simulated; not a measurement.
{"formula": "Na2Pd(OH)6", "space_group": "P-3", "property": "electric field gradients and quadrupole couplings", "method": {"name": "r²SCAN+rVV10", "program": "dft", "known_error": "In our tests on 74 crystals, 83 quadrupole couplings of various elements lay typically 10% from the measured ones, and within 25% four times in five, though small ones can be far off."}, "notes": ["The gradients are for atoms at rest. Vzz is the tensor's principal value of largest size. A coupling is the size of eQVzz/h, for the isotope's tabulated quadrupole moment Q (Stone, IAEA, INDC(NDS)-0833, 2021).", "Our tests had no ²H. Where water or a CH₃, NH₃ or NH₄ group turns, a measured coupling is an average, and can be far smaller.", "The remaining notes are on the crystal's structure and ground state.", "In our tests on compounds of Rh, Ir, Pd, Pt or Au with oxygen or a halogen, the gap in r²SCAN+rVV10 was typically 30 to 50% narrower than HSE06's, which may itself be too wide."], "values": {"sites": {"Na": {"Vzz_1e21_V_per_m2": 0.77, "asymmetry": 0.0, "Vzz_axis": "along c", "isotope": "23Na", "quadrupole_coupling_size_MHz": 1.94, "highest_NQR_line_MHz": 0.969}, "Pd": {"Vzz_1e21_V_per_m2": null}, "O": {"Vzz_1e21_V_per_m2": -13.1, "asymmetry": 0.65, "isotope": "17O", "quadrupole_coupling_size_MHz": 8.1, "highest_NQR_line_MHz": 2.27}, "H": {"Vzz_1e21_V_per_m2": 3.7, "asymmetry": 0.08, "isotope": "2H", "quadrupole_coupling_size_MHz": 0.256, "highest_NQR_line_MHz": 0.197}}}, "structure": {"cell": {"a": 5.73, "c": 4.56}, "sites": [["Na", "2d", "1/3", "2/3", 0.0586], ["Pd", "1a", 0, 0, 0], ["O", "6g", 0.0236, 0.3014, 0.7544], ["H", "6g", 0.1522, 0.3289, 0.5991]], "relaxed_in": "r²SCAN+rVV10", "starting_structure": "a calculated one, made by putting other elements into a structure from the Materials Project or the Crystallography Open Database and relaxing it with the learned potential PET-OMat"}, "ground_state": {"method": "r²SCAN+rVV10", "program": "dft", "energy_above_hull_meV_per_atom": 0, "magnetic_order": "none"}, "notes_on_the_results": {"notes": ["In 10²¹ V/m², Vzz comes out as +1.04 (asymmetry 0.00) at Pd. That isn't given as a value, since it's what is left of large parts that cancel, on which our codes have disagreed."]}, "run_times": {"this_property": ["r²SCAN+rVV10 single point with electric field gradients (15 atoms, 324 k-points): 5 s on 16 vCPUs (AMD EPYC)."]}}